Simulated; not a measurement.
{"formula": "Sc4GeSe3", "space_group": "I4/mmm", "property": "electric field gradients and quadrupole couplings", "method": {"name": "r²SCAN", "program": "dft", "known_error": "In our tests on 74 crystals, 83 quadrupole couplings of various elements lay typically 10% from the measured ones, and within 25% four times in five, though small ones can be far off."}, "notes": ["The gradients are for atoms at rest. Vzz is the tensor's principal value of largest size. A coupling is the size of eQVzz/h, for the isotope's tabulated quadrupole moment Q (Stone, IAEA, INDC(NDS)-0833, 2021). A site's number counts its element's sites in the structure's order."], "caution": "Some of these results are doubtful; see the notes after them.", "structure": {"cell": {"a": 5.463, "c": 11.009}, "sites": [["Sc", "4c", 0, 0.5, 0], ["Sc", "4e", 0, 0, 0.2401], ["Ge", "2a", 0, 0, 0], ["Se", "2b", 0, 0, 0.5], ["Se", "4d", 0, 0.5, 0.25]], "relaxed_in": "r²SCAN", "starting_structure": "a calculated one from the Alexandria database"}, "values": {"sites": {"Sc1": {"Vzz_1e21_V_per_m2": -3.62, "asymmetry": 0.09, "Vzz_axis": "at right angles to c (towards a neighbouring Ge)", "isotope": "45Sc", "quadrupole_coupling_size_MHz": 19.2, "highest_NQR_line_MHz": 4.12}, "Sc2": {"Vzz_1e21_V_per_m2": -1.58, "asymmetry": 0.0, "Vzz_axis": "along c (along its bonds to Ge and Se)", "isotope": "45Sc", "quadrupole_coupling_size_MHz": 8.4, "highest_NQR_line_MHz": 1.8}, "Ge": {"Vzz_1e21_V_per_m2": -3.26, "asymmetry": 0.0, "isotope": "73Ge", "quadrupole_coupling_size_MHz": 15.5, "highest_NQR_line_MHz": 2.58}, "Se1": {"Vzz_1e21_V_per_m2": 3.63, "asymmetry": 0.0}, "Se2": {"Vzz_1e21_V_per_m2": -0.3, "asymmetry": 0.0}}}, "ground_state": {"method": "r²SCAN", "program": "dft", "energy_above_hull_meV_per_atom": 0, "magnetic_order": "none"}, "notes_on_the_results": {"notes": ["At Ge, Se1 and Se2, a coarser mesh of k-points may change the gradient by up to a quarter, or by 0.04 × 10²¹ V/m² where it is small."]}, "run_times": {"this_property": ["r²SCAN single point with electric field gradients (8 atoms, 15×15×15 k-mesh): 15 s on 16 vCPUs (AMD EPYC).", "r²SCAN single point with electric field gradients (8 atoms, 1,152 k-points): 15 s on 4 vCPUs (AMD EPYC).", "Together these used 5.0 vCPU-minutes."]}}